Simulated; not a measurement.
{"film": "amorphous In–Sc oxide (In:Sc = 5:1)", "defect": "an oxygen vacancy", "method": "Plane-wave PAW DFT in our DFT code, at the one k-point (¼, ¼, ¼) and at the film's own fixed lattice. r²SCAN found the structures, with the middle of a smooth cutoff at 330 eV in the searches and then at 540 eV. HSE06, DD-PBE0 and HISS are single points at those structures, at 510 eV. DD-PBE0 has 1/ε∞ = 0.246 of exact exchange, by the film's calculated ε∞, and HISS is a double range-separated hybrid. An even number of electrons was relaxed without spin, and then tested for a lower magnetic state in r²SCAN, but in the hybrids only at saddles with a narrow gap. \"HSE06, relaxed\" is no single point, but has each structure converged again in HSE06. At each charge DFT relaxed starting structures about the site, and for a full shell that stayed there a learned potential proposed more. The lowest form at the site was taken, which needn't be the lowest in the cell. Where hops were searched, it then settled, step by step, into any lower minimum that it reaches with its electrons kept, either over less than 0.2 eV or, if that minimum is no hop away, by a way no higher than its lowest hop. Values are for the settled form unless they say otherwise. A vacancy lies at that O site of the perfect film which is left over when all O are matched to those by the least movement, so it can move while trapped electrons stay on some of the same metals. An ionised one often settles at another site, and its main level then includes that move. Annealing, which wasn't done, would let an ionised one find lower sites and the glass close up further about it, and so raise its levels. Where no other start held two electrons, some moved metals or an O by 1 to 3 Å to make room for them, and how fast such a form arises is unknown. A formation energy has the Fermi level at the conduction edge, counts O from ½O₂ and H from ½H₂ at rest, and has Kumagai and Oba's correction for a charge's images. A level (q/q′) is the Fermi level at which those charges tie. Levels are counted from the same method's conduction edge in the perfect cell, with its atoms at rest, so a negative one is in the gap and a positive one in the band. A hop moves an O or H by over 1.5 Å to another site, or changes what an H is bonded to. It keeps any trapped electrons at every minimum and saddle on its way, and in r²SCAN has a barrier back of at least 0.15 eV. Its barrier is r²SCAN's highest saddle over the start, with no zero-point energy or correction for images. Where it has several, those within 0.1 eV of that one were tested too, and some lower ones, as where its prefactor is large. Its rate adds the waiting time over any of them that lengthens the wait by a quarter or more in some method. An untested one may still be the slowest. A rate is along that one way, and counts no time in any minimum but the start. A hop's end may fall further. A single hop may be undone, so these aren't the activation energies of diffusion. Rates are from harmonic transition-state theory with quantum modes and no thermal expansion, times Skodje and Truhlar's tunnelling factor for a parabolic barrier. A prefactor is one saddle's rate divided by exp(−barrier/kT), so it includes the zero-point energy, which the barrier leaves out. Every method's rate has r²SCAN's prefactor, in which any other mode within 15 cm⁻¹ of zero counts as 15. A site that has no such form, as one that traps nothing, has no value. A hop is a site's lowest of its sort in r²SCAN, even where the defect would sooner ionise. A site has no value where none of that sort was converged, and may have none where its search suggests a lower one, so those that have one needn't be typical. Nor has it one in a method in which the hop is shallow, with a filled level at its start or a counted saddle over the conduction edge or within 0.3 eV of it. Two sites of a cell that give the same values, as where they lead to one form, count once. Each quantity is over the sites that have it in all the methods shown, and a method that lacks over a fifth of its sites isn't shown. Sites are grouped by the metals about the vacant site, the hydroxyl's O or the hydride, and for a level about the O that was taken out.", "film's_making": "The film is modelled by 6 cubic and periodic cells of 150 atoms, with no surface and no hydrogen of their own. They're fully oxidised (In at +3, Sc at +3), so no cation dopes them, and they have no carriers. A learned potential cooled each from a melt, at 30 K/ps from 1,900 to 700 K, at no pressure. Its cations began mixed at random, and cells so small can't show whether they would separate. 2 more of this film's cells were dropped for beginning to crystallise. r²SCAN relaxed the cells to zero pressure, though a cube keeps a shear stress, mostly of 1 to 2 GPa, and aged them: it put a vacancy (neutral, and +2) or a proton at each O, or a hydride beside each metal atom, relaxed, undid that and relaxed again, and kept forms that were over 0.04 eV lower with no O–O or metal–metal bond. A wider search can still find lower ones. A sputtered or ALD film isn't made so, and its structure may differ.", "known_errors": {"levels": "A random sample of defects was repeated, across some tens of amorphous oxides of In or Sn with various other cations. At the same structures, 34 r²SCAN levels differed in VASP by 0.03 eV, and 70 formation energies by 0.05 (root mean squares; 2 and 4% of the gap). From each method's conduction edge, 136 levels lay on average 0.53 eV higher in r²SCAN than in the RPA with G₀W₀'s edge, and 0.38 higher in HSE06 (20 and 14% of G₀W₀'s gap). DD-PBE0's and HISS's differed from the RPA's by 2 and 4% of it (root mean squares), though their gaps are 19 and 23% wider. None of those was a one-electron level, or that of a hydroxyl's own search. The following tests are of the same methods in amorphous In–Ga–Zn oxides, and not in this film. At 34 sites r²SCAN's search was repeated with twice the effort and another seed. Of their 60 forms, 49 kept their energy within 0.05 eV. Seven came out lower, by up to 0.4 eV (about 30% of r²SCAN's gap), and four higher, by up to 0.75. Forms in five compositions were relaxed again in cells eight times as large, in r²SCAN at the lower cutoff and with no new search. Some bare vacancies then gave their electrons to the band, and fell by 0.4 to 1.5 eV (30% of r²SCAN's gap or more), so the small cell can hold forms that a film wouldn't. They were all three neutral ones whose filled level lay within 0.3 eV of the conduction edge, three of 13 from there to 0.7, and seven of nine at +1 within 0.6, but none of 13 deeper forms. With electrons kept at the defect, 39 levels moved by 0.05 eV (root mean square; 4% of that gap), and 81 formation energies by 0.06, but 20 others, in which more than five atoms move over 0.5 Å, by 0.18 (15%). Where the ionised vacancy barely stays at its site, how far it settles depends on the search. ", "hops": "A random sample of defects was repeated, across some tens of amorphous oxides of In or Sn with various other cations. At the same structures, 55 r²SCAN barriers differed in VASP by 0.04 eV (root mean square; 5% of their mean). Against the RPA at the same structures, 227 barriers differed by 14% of their mean in r²SCAN, 8% in HSE06, 7% in DD-PBE0 and 18% in HISS (root mean squares). On average r²SCAN's were 7% lower, and HISS's 7% higher. The following tests are of the same methods in amorphous In–Ga–Zn oxides, and not in this film. At 34 sites r²SCAN's search was repeated with twice the effort and another seed. Of their 50 lowest barriers, 37 stayed within 0.05 eV. The rest moved by a median of 24%, and three several-fold, mostly as the defect began in another form. At the full cutoff and with opposite finite differences, 12 hops' r²SCAN prefactors moved by 0.08 of a decade (root mean square; 20%), but the harmonic approximation itself wasn't tested. Converged again in cells eight times as large, in r²SCAN at the lower cutoff, 61 barriers moved by 0.10 eV (root mean square; 12% of their mean), and most where the defect rearranges the film widely. Nine more had saddles whose filled level lay over r²SCAN's conduction edge or within 0.3 eV of it, and at least four of those ionised. Even with their electrons kept at the defect, the nine fell by 25% on average (17% in HSE06 at those structures), and two by over 75%. "}, "lab_check": {"levels": "Nothing that this method gives for defects in this film has been checked against measurements. Against six measured amorphous oxides with Sn or Mg, HSE06's gaps were on average 31% too narrow, and HISS's and DD-PBE0's 12 and 15% off (root mean squares). What follows is of the same method in oxides of In, Ga and Zn alone. We found no measured thermodynamic level or formation energy of this defect in an amorphous film, so those and their trends with composition are unchecked. In crystalline ZnO, each method makes the vacancy deep, with no stable +1 charge, as is observed. Its filled level's depth there was 32% (1.0 eV) less than its absorption peak's energy in HSE06, which misses our bar of 0.8 eV, and 9 to 11% less in DD-PBE0 and HISS. With no bar set, 53 neutral vacancies' filled levels in amorphous InGaZnO₄ were compared with the mean optical depths of states in two sorts of transistor, which were put down to vacancies only by comparison with DFT. On average HSE06's were 17 and 31% too shallow, DD-PBE0's 36 and 13% too deep, and HISS's within 15%. HSE06's gap of amorphous InGaZnO₄ is 21% under measured ones, and DD-PBE0's and HISS's are 8 to 9% over.", "hops": "Nothing that this method gives for defects in this film has been checked against measurements. Against six measured amorphous oxides with Sn or Mg, HSE06's gaps were on average 31% too narrow, and HISS's and DD-PBE0's 12 and 15% off (root mean squares). What follows is of the same method in oxides of In, Ga and Zn alone. We found no measured barrier or rate that is known to be this defect's, so these values are unchecked. Models of films' anneals and transistors' drift that were built on like calculations have missed their tests against measurements."}, "density_g/cm³": 6.45, "sites": "12 in 6 cells, each chosen at random, apart from its cell's others", "of_which_are_in_a_lower_form_of_their_cell,_to_which_the_defect_led,_and_needn't_be_typical": 4, "mean_gap_eV": {"r²SCAN": 1.54, "HSE06": 2.45, "DD-PBE0": 3.12, "HISS": 3.33, "HSE06, relaxed": 2.52}, "sites_that_trap_no_further_electrons_in_r²SCAN,_which_alone_searched_them": 2, "other_sites_by_their_stable_charge_at_the_conduction_edge,_before_any_hop": {"r²SCAN": {"+2": 10}, "HSE06": {"+2": 8, "0": 2}, "DD-PBE0": {"0": 5, "+2": 5}, "HISS": {"+2": 6, "0": 4}, "HSE06, relaxed": {"+2": 7, "0": 2}}, "sites_whose_lowest_way_out_found_in_r²SCAN_is_to_ionise,_by_charge": {"0": 10}, "the level (+2/0) from the conduction edge, in eV": {"sites": 9, "mean": {"r²SCAN": 0.54, "HSE06": 0.42, "DD-PBE0": 0.12, "HISS": 0.18, "HSE06, relaxed": 0.38}, "standard_deviation": {"r²SCAN": 0.5, "HSE06": 0.5, "DD-PBE0": 0.5, "HISS": 0.5, "HSE06, relaxed": 0.5}, "least": {"r²SCAN": 0.03, "HSE06": -0.12, "DD-PBE0": -0.41, "HISS": -0.39, "HSE06, relaxed": -0.16}, "most": {"r²SCAN": 1.38, "HSE06": 1.26, "DD-PBE0": 0.96, "HISS": 1.01, "HSE06, relaxed": 1.23}, "HSE06's_mean_by_the_metals": {"In3Sc": "0.52 at 4 sites", "In4": "0.09 at 3 sites"}, "note": "It leaves out the 2 at which r²SCAN traps nothing, which probably lowers it. At 1 of the film's sites the form at charge 0 lies over 1 eV above another trap that its search found, and such sites raise the mean."}, "the level (+2/0) from the conduction edge once each charge has made the most downhill of its lowest few hops, if any, in eV": {"sites": 10, "mean": {"r²SCAN": 0.7, "HSE06": 0.57, "DD-PBE0": 0.27, "HISS": 0.33, "HSE06, relaxed": 0.54}, "standard_deviation": {"r²SCAN": 0.36, "HSE06": 0.34, "DD-PBE0": 0.35, "HISS": 0.36, "HSE06, relaxed": 0.34}, "least": {"r²SCAN": 0.24, "HSE06": 0.09, "DD-PBE0": -0.21, "HISS": -0.21, "HSE06, relaxed": 0.05}, "most": {"r²SCAN": 1.2, "HSE06": 1.06, "DD-PBE0": 0.76, "HISS": 0.84, "HSE06, relaxed": 1.03}, "HSE06's_mean_by_the_metals": {"In3Sc": "0.76 at 5 sites", "In4": "0.28 at 3 sites"}, "note": "It leaves out the 2 at which r²SCAN traps nothing, which probably lowers it. At 1 of the film's sites the form at charge 0 lies over 1 eV above another trap that its search found, and such sites raise the mean."}, "the level (+2/0) from the conduction edge with both charges at the chosen site, before any settling elsewhere, in eV": {"sites": 7, "mean": {"r²SCAN": 0.26, "HSE06": 0.13, "DD-PBE0": -0.17, "HISS": -0.12, "HSE06, relaxed": 0.09}, "standard_deviation": {"r²SCAN": 0.3, "HSE06": 0.3, "DD-PBE0": 0.3, "HISS": 0.33, "HSE06, relaxed": 0.3}, "least": {"r²SCAN": -0.18, "HSE06": -0.34, "DD-PBE0": -0.64, "HISS": -0.68, "HSE06, relaxed": -0.38}, "most": {"r²SCAN": 0.67, "HSE06": 0.49, "DD-PBE0": 0.19, "HISS": 0.25, "HSE06, relaxed": 0.46}, "HSE06's_mean_by_the_metals": {"In3Sc": "0.24 at 3 sites", "In4": "0.00 at 3 sites"}, "note": "It leaves out the 2 at which r²SCAN traps nothing, which probably lowers it. At 1 of the film's sites the form at charge 0 lies over 1 eV above another trap that its search found, and such sites raise the mean."}, "the formation energy at charge +2, in eV": {"sites": 11, "mean": {"r²SCAN": 2.67, "HSE06": 2.69, "DD-PBE0": 3.3, "HISS": 3.68, "HSE06, relaxed": 2.76}, "standard_deviation": {"r²SCAN": 0.69, "HSE06": 0.71, "DD-PBE0": 0.71, "HISS": 0.76, "HSE06, relaxed": 0.72}, "least": {"r²SCAN": 1.7, "HSE06": 1.67, "DD-PBE0": 2.29, "HISS": 2.57, "HSE06, relaxed": 1.73}, "most": {"r²SCAN": 3.99, "HSE06": 4.03, "DD-PBE0": 4.63, "HISS": 5.02, "HSE06, relaxed": 4.11}}, "the formation energy at charge 0, in eV": {"sites": 10, "mean": {"r²SCAN": 3.83, "HSE06": 3.59, "DD-PBE0": 3.6, "HISS": 4.08, "HSE06, relaxed": 3.58}, "standard_deviation": {"r²SCAN": 0.68, "HSE06": 0.67, "DD-PBE0": 0.68, "HISS": 0.68, "HSE06, relaxed": 0.68}, "least": {"r²SCAN": 2.87, "HSE06": 2.64, "DD-PBE0": 2.65, "HISS": 3.12, "HSE06, relaxed": 2.64}, "most": {"r²SCAN": 4.53, "HSE06": 4.34, "DD-PBE0": 4.35, "HISS": 4.91, "HSE06, relaxed": 4.33}, "HSE06's_mean_by_the_metals": {"In3Sc": "3.81 at 5 sites", "In4": "3.31 at 3 sites"}, "note": "At 1 of the film's sites the form at charge 0 lies over 1 eV above another trap that its search found, and such sites raise the mean."}, "the trapped electrons' Kohn–Sham level, where it's the highest filled one, at charge 0, from the conduction edge, in eV": {"sites": 10, "mean": {"r²SCAN": -0.66, "HSE06": -1.14, "DD-PBE0": -1.78, "HISS": -1.61, "HSE06, relaxed": -1.24}, "standard_deviation": {"r²SCAN": 0.18, "HSE06": 0.23, "DD-PBE0": 0.23, "HISS": 0.28, "HSE06, relaxed": 0.2}, "least": {"r²SCAN": -1.03, "HSE06": -1.62, "DD-PBE0": -2.25, "HISS": -2.18, "HSE06, relaxed": -1.69}, "most": {"r²SCAN": -0.45, "HSE06": -0.9, "DD-PBE0": -1.52, "HISS": -1.33, "HSE06, relaxed": -0.97}, "HSE06's_mean_by_the_metals": {"In3Sc": "-1.09 at 5 sites", "In4": "-1.09 at 3 sites"}, "note": "It leaves out any site whose level is buried in the valence band in one of these methods, and so may be too shallow."}, "the barrier of the lowest hop found at charge +2 (the vacancy moves), in eV": {"sites": 11, "mean": {"r²SCAN": 0.6, "HSE06": 0.62, "DD-PBE0": 0.62, "HISS": 0.65, "HSE06, relaxed": 0.62}, "standard_deviation": {"r²SCAN": 0.39, "HSE06": 0.41, "DD-PBE0": 0.41, "HISS": 0.44, "HSE06, relaxed": 0.41}, "least": {"r²SCAN": 0.2, "HSE06": 0.21, "DD-PBE0": 0.21, "HISS": 0.21, "HSE06, relaxed": 0.21}, "most": {"r²SCAN": 1.44, "HSE06": 1.59, "DD-PBE0": 1.59, "HISS": 1.73, "HSE06, relaxed": 1.6}}, "log10 of the rate per second of the lowest hop found at charge +2 (the vacancy moves), at 100 °C": {"sites": 11, "mean": {"r²SCAN": 5.0, "HSE06": 4.7, "DD-PBE0": 4.7, "HISS": 4.2, "HSE06, relaxed": 4.7}, "standard_deviation": {"r²SCAN": 5.2, "HSE06": 5.4, "DD-PBE0": 5.5, "HISS": 5.8, "HSE06, relaxed": 5.4}}, "log10 of the rate per second of the lowest hop found at charge +2 (the vacancy moves), at 250 °C": {"sites": 11, "mean": {"r²SCAN": 7.3, "HSE06": 7.1, "DD-PBE0": 7.1, "HISS": 6.7, "HSE06, relaxed": 7.1}, "standard_deviation": {"r²SCAN": 3.7, "HSE06": 3.8, "DD-PBE0": 3.9, "HISS": 4.1, "HSE06, relaxed": 3.8}}, "log10 of the rate per second of the lowest hop found at charge +2 (the vacancy moves), at 400 °C": {"sites": 11, "mean": {"r²SCAN": 8.6, "HSE06": 8.4, "DD-PBE0": 8.4, "HISS": 8.1, "HSE06, relaxed": 8.4}, "standard_deviation": {"r²SCAN": 2.8, "HSE06": 3.0, "DD-PBE0": 3.0, "HISS": 3.2, "HSE06, relaxed": 3.0}}, "the barrier of the lowest hop found at charge 0 (the vacancy moves), in eV": {"sites": 5, "mean": {"DD-PBE0": 1.85}, "standard_deviation": {"DD-PBE0": 0.26}, "least": {"DD-PBE0": 1.55}, "most": {"DD-PBE0": 2.09}, "note": "In r²SCAN the defect would probably ionise first at 5 of them, and the hop is shallow at 5 of them, where a larger cell would probably lower its barrier."}, "log10 of the rate per second of the lowest hop found at charge 0 (the vacancy moves), at 100 °C": {"sites": 5, "mean": {"DD-PBE0": -11.5}, "standard_deviation": {"DD-PBE0": 3.6}}, "log10 of the rate per second of the lowest hop found at charge 0 (the vacancy moves), at 250 °C": {"sites": 5, "mean": {"DD-PBE0": -4.4}, "standard_deviation": {"DD-PBE0": 2.5}}, "log10 of the rate per second of the lowest hop found at charge 0 (the vacancy moves), at 400 °C": {"sites": 5, "mean": {"DD-PBE0": -0.4}, "standard_deviation": {"DD-PBE0": 2.0}}}